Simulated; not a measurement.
{"material": "amorphous SiO₂/largely crystalline HfO₂ with an oxide layer of 50% Ge and 50% Sr, at 3.6×10¹⁴ cations/cm²", "family": "thinner and thicker dipole layers between amorphous silica and largely crystalline hafnia", "design": {"dopant": "Sr", "codopant": "Ge", "share": 50, "cations": 4}, "added_cations_1e14_per_cm2": {"Ge": 1.81, "Sr": 1.81}, "method": "Learned potentials made this structure. NEP89 quenched the two films, and PET-MAD relaxed them, and then, with every mass set to 25 u, melted the middle of the stack at 5000 K, held it at 3200 K for 4.5 ps, cooled it to 1400 K in 9 ps and then to 100 K, and relaxed it. r²SCAN at 500 eV (PAW, Γ point, dipole correction) then relaxed it for up to 12 steps, towards 0.12 eV/Å. Atoms tagged 0 stayed where the potentials put them, and those tagged 2 moved as one body. The undoped stacks' and crystalline oxides' values were calculated beforehand in the DFT code, with the same PAW files. A threshold shift is the vacuum step of a blank, which is the same stack with a layer of HfO₂, less this stack's. The blank's layer has as many cations as this one. What HSE06 adds to the blank is taken from a blank with eight. No cell was tested for whether bonds still join the silica to the hafnia.", "check_against_measurements": "At this dose the method failed its check. With La, Al and Y, mean shifts from the blank were 0.165 V off, where predicting no shift gives 0.166, though the three came out in the measured order. From the stack with no layer, which wasn't the check's zero, they were 0.05 V off. The measured values were interpolated or scaled from other doses, and the other elements and quantities are unchecked at this one. No measured shift was compared for Ge. Measured with Sr alone, in other stacks: the most negative of five caps of unknown dose (Kirsch et al., Applied Physics Letters, 2008), whose shifts were 0.25 to 0.6 V in size (Sivasubramani et al., VLSI Symposium 2007).", "limits": "There is no silicon channel, gate metal or fixed charge, and the layer was put at the interface by hand. The potentials have no explicit long-range electrostatics. PET-MAD's energies favour large dipoles more than r²SCAN's do, so it probably exaggerates differences between layers. The slab's free faces can set its gap. The melt's height is fixed by an assumed volume for each oxide, which the added thickness mostly repeats.", "note": "This is one small glass. Its step scatters from glass to glass by 0.6 to 1.2 V, depending on the layer, so only the mean of many is a prediction. A state's shares are as the DFT code divides it among the atoms, and another division would give other shares.", "zero_of_the_shifts": "The blank only adds HfO₂ to HfO₂, which should shift nothing, yet its vacuum step lies 0.21 ± 0.05 V from that of the stack with no layer, for an unknown cause. So the zero of these shifts is unsure by about that much, and those from the blank were mostly more negative than the measured ones.", "threshold_shift_of_all_cells_V": {"mean": -0.44, "standard_error": 0.072, "cells": 128, "mean_from_the_stack_with_no_layer": -0.226}, "r2SCAN": {"vacuum_step_hafnia_less_silica_eV": -1.117, "slab_gap_eV": 3.658, "highest_filled_state_shares": {"O": 0.94, "Si": 0.04, "Hf": 0.01, "Ge": 0.0, "Sr": 0.01}, "lowest_empty_state_shares": {"O": 0.4, "Si": 0.0, "Hf": 0.6, "Ge": 0.0, "Sr": 0.0}, "threshold_shift_V": -0.615, "largest_force_left_eV_per_angstrom": 0.213, "dopants": {"Ge": {"effective_coordination_number": 3.94, "oxygen_bond_angstrom": 1.761, "share_of_its_oxygens_on_Si": 0.5, "share_of_its_oxygens_on_Hf": 0.62}, "Sr": {"effective_coordination_number": 4.46, "oxygen_bond_angstrom": 2.499, "share_of_its_oxygens_on_Si": 0.7, "share_of_its_oxygens_on_Hf": 0.5}}, "Si_O_Si_bridges": 41, "oxygens_on_one_Si": 14, "O_O_bonds": 0}, "structure_from_the_learned_potentials": {"cell_angstrom": [10.5, 10.5, 28.0], "elements": "O O O O Si O O Si Si Si O O Si O O O O Si Si O O O O O Si Si O Si O O O O O Si Si Si O Si Si Si Si O O O O O O Si O O O O O O O O O O Si Si Si O O Si O O Si O O O Si O O O O O Hf O O Hf O O O O Hf O O O O O O O Hf O Hf O Hf O O Hf O O Hf Hf Hf Hf O Hf Hf O O Hf O O Hf O O O O O O Hf Hf O Hf O O O O O Hf Hf Hf O O Hf O Hf O O Hf O O O O O O O Ge O Sr O Ge Sr", "tags": "1011010000011000100100010110010101111111100011011001010111101110100100012111122221221221111122111222111211122112121221212111211212122222122112221111111111", "positions_angstrom": [[2.789, 6.822, 10.352], [8.428, 9.501, 7.557], [1.286, 2.624, 9.712], [3.925, 3.77, 13.997], [6.46, 1.243, 6.08], [8.043, 3.361, 14.734], [7.334, 5.438, 5.797], [0.918, 10.482, 6.594], [5.293, 10.36, 8.325], [8.407, 6.592, 6.256], [3.147, 2.494, 6.163], [6.116, 1.323, 14.521], [7.423, 8.716, 11.509], [2.041, 4.934, 6.134], [6.105, 4.55, 8.047], [6.341, 0.931, 7.673], [4.881, 10.075, 9.855], [0.314, 2.493, 8.407], [7.405, 8.448, 8.252], [1.53, 0.111, 10.3], [0.814, 1.424, 7.317], [8.409, 8.034, 5.425], [5.873, 8.886, 7.864], [4.936, 5.61, 9.688], [0.693, 5.272, 7.001], [4.68, 10.004, 11.474], [4.821, 1.092, 11.794], [3.574, 0.929, 6.209], [9.287, 2.164, 8.8], [5.393, 2.823, 9.88], [3.861, 0.274, 7.684], [3.435, 9.226, 12.159], [2.281, 0.068, 5.696], [0.56, 9.617, 9.394], [6.652, 5.989, 12.268], [1.13, 1.576, 10.953], [7.309, 5.177, 11.107], [1.262, 6.669, 9.822], [8.889, 0.598, 10.821], [9.004, 2.307, 15.465], [2.545, 8.392, 13.31], [7.872, 6.982, 7.748], [10.147, 10.115, 5.646], [5.003, 0.852, 5.41], [5.999, 9.282, 12.036], [0.57, 8.108, 9.945], [0.218, 3.897, 7.666], [6.011, 2.045, 11.205], [1.73, 9.539, 14.112], [9.927, 5.966, 6.23], [1.153, 6.205, 8.229], [7.53, 7.401, 12.447], [7.592, 0.254, 5.42], [3.4, 7.374, 14.231], [3.555, 4.084, 8.174], [7.418, 1.351, 10.69], [5.054, 6.559, 11.994], [10.083, 1.499, 11.485], [0.646, 6.005, 12.598], [6.264, 4.364, 6.415], [4.02, 5.948, 10.933], [0.477, 5.707, 10.948], [3.442, 4.435, 11.24], [4.898, 4.13, 9.088], [9.594, 10.236, 9.629], [6.743, 2.852, 5.966], [3.355, 4.049, 6.548], [2.056, 2.135, 12.179], [0.94, 9.397, 7.798], [4.732, 4.597, 5.86], [8.635, 9.6, 5.948], [7.46, 8.419, 9.891], [4.553, 9.724, 20.774], [1.014, 1.5, 18.388], [10.016, 3.14, 16.432], [6.445, 5.396, 13.762], [9.567, 6.423, 15.553], [7.322, 0.977, 22.534], [2.024, 9.722, 20.568], [0.782, 2.724, 22.156], [7.321, 7.98, 22.546], [4.505, 5.888, 16.178], [7.321, 4.473, 22.54], [4.878, 4.478, 22.583], [0.001, 9.884, 14.971], [4.878, 7.972, 22.585], [4.557, 2.726, 20.769], [1.241, 6.274, 16.141], [9.166, 0.85, 19.02], [6.198, 4.712, 18.429], [8.123, 1.483, 16.602], [9.929, 5.843, 13.607], [6.026, 2.724, 22.163], [9.8, 9.723, 20.777], [6.1, 3.372, 14.276], [0.558, 8.128, 19.015], [5.583, 2.632, 18.754], [4.879, 0.976, 22.585], [7.272, 6.233, 20.585], [6.025, 9.724, 22.166], [5.928, 7.56, 18.309], [1.74, 4.904, 13.281], [9.833, 2.808, 18.369], [0.776, 6.224, 22.159], [2.4, 2.949, 18.153], [0.305, 10.075, 18.765], [2.613, 3.8, 16.401], [3.438, 7.974, 21.054], [6.021, 6.225, 22.166], [8.661, 4.339, 18.99], [9.736, 6.251, 17.594], [8.685, 7.976, 21.067], [5.572, 2.522, 16.727], [7.271, 9.726, 20.581], [7.812, 6.134, 18.261], [4.555, 6.226, 20.766], [10.134, 4.478, 22.587], [3.691, 4.34, 18.966], [2.075, 7.977, 22.532], [6.366, 0.842, 18.712], [9.801, 6.228, 20.773], [1.131, 6.382, 18.393], [6.802, 9.368, 18.511], [3.773, 1.58, 18.819], [3.441, 4.475, 21.051], [0.311, 9.893, 16.849], [9.747, 1.177, 14.576], [2.028, 2.727, 20.568], [8.347, 8.142, 18.912], [2.075, 4.471, 22.525], [4.625, 6.021, 18.126], [3.443, 0.974, 21.051], [8.689, 4.476, 21.066], [10.134, 0.976, 22.585], [9.804, 2.728, 20.773], [0.78, 9.722, 22.158], [0.852, 4.227, 18.657], [8.692, 0.976, 21.063], [2.074, 0.972, 22.522], [9.392, 8.271, 15.012], [2.817, 5.398, 15.25], [2.025, 6.231, 20.572], [10.132, 7.972, 22.59], [7.277, 2.73, 20.579], [6.384, 9.785, 16.547], [1.363, 7.458, 12.633], [6.274, 3.072, 12.375], [3.04, 7.15, 18.467], [6.44, 1.029, 16.2], [8.54, 9.843, 11.858], [5.902, 7.581, 14.931], [7.652, 6.326, 16.258], [2.846, 3.619, 12.648], [8.38, 4.312, 9.364]]}, "structure_after_r2SCAN": {"cell_angstrom": [10.5, 10.5, 28.0], "elements": "O O O O Si O O Si Si Si O O Si O O O O Si Si O O O O O Si Si O Si O O O O O Si Si Si O Si Si Si Si O O O O O O Si O O O O O O O O O O Si Si Si O O Si O O Si O O O Si O O O O O Hf O O Hf O O O O Hf O O O O O O O Hf O Hf O Hf O O Hf O O Hf Hf Hf Hf O Hf Hf O O Hf O O Hf O O O O O O Hf Hf O Hf O O O O O Hf Hf Hf O O Hf O Hf O O Hf O O O O O O O Ge O Sr O Ge Sr", "tags": "1011010000011000100100010110010101111111100011011001010111101110100100012111122221221221111122111222111211122112121221212111211212122222122112221111111111", "positions_angstrom": [[2.822, 6.885, 10.287], [8.428, 9.501, 7.557], [1.306, 2.658, 9.686], [3.957, 3.99, 13.946], [6.46, 1.243, 6.08], [8.079, 3.388, 14.479], [7.334, 5.438, 5.797], [0.918, 10.482, 6.594], [5.293, 10.36, 8.325], [8.407, 6.592, 6.256], [3.147, 2.494, 6.163], [5.919, 1.495, 14.347], [7.456, 8.828, 11.497], [2.041, 4.934, 6.134], [6.105, 4.55, 8.047], [6.341, 0.931, 7.673], [4.938, 10.125, 9.855], [0.314, 2.493, 8.407], [7.405, 8.448, 8.252], [1.546, 0.158, 10.299], [0.814, 1.424, 7.317], [8.409, 8.034, 5.425], [5.873, 8.886, 7.864], [4.965, 5.62, 9.666], [0.693, 5.272, 7.001], [4.721, 10.096, 11.459], [4.844, 1.171, 11.782], [3.574, 0.929, 6.209], [9.287, 2.164, 8.8], [5.38, 2.818, 9.846], [3.861, 0.274, 7.684], [3.448, 9.321, 12.048], [2.281, 0.068, 5.696], [0.577, 9.656, 9.395], [6.684, 6.125, 12.25], [1.171, 1.637, 10.947], [7.387, 5.33, 11.106], [1.283, 6.713, 9.801], [8.916, 0.712, 10.76], [9.115, 2.465, 15.264], [2.581, 8.541, 13.216], [7.872, 6.982, 7.748], [10.147, 10.115, 5.646], [5.003, 0.852, 5.41], [6.033, 9.386, 12.054], [0.578, 8.146, 9.938], [0.218, 3.897, 7.666], [6.02, 2.142, 11.212], [1.818, 9.714, 14.017], [9.927, 5.966, 6.23], [1.153, 6.205, 8.229], [7.561, 7.534, 12.463], [7.592, 0.254, 5.42], [3.478, 7.547, 14.112], [3.555, 4.084, 8.174], [7.449, 1.487, 10.705], [5.089, 6.658, 11.924], [10.119, 1.578, 11.455], [0.67, 6.145, 12.572], [6.264, 4.364, 6.415], [4.047, 6.012, 10.889], [0.501, 5.78, 10.946], [3.431, 4.522, 11.218], [4.898, 4.13, 9.088], [9.615, 10.284, 9.608], [6.743, 2.852, 5.966], [3.355, 4.049, 6.548], [2.088, 2.237, 12.164], [0.94, 9.397, 7.798], [4.732, 4.597, 5.86], [8.635, 9.6, 5.948], [7.471, 8.476, 9.89], [4.692, 10.172, 20.645], [1.186, 1.918, 18.308], [9.822, 3.392, 16.402], [6.457, 5.572, 13.756], [9.704, 6.832, 15.485], [7.461, 1.426, 22.404], [2.163, 10.17, 20.438], [0.921, 3.172, 22.027], [7.461, 8.428, 22.416], [4.56, 6.241, 16.138], [7.461, 4.921, 22.411], [5.018, 4.926, 22.453], [0.166, 10.255, 14.892], [5.018, 8.42, 22.456], [4.697, 3.174, 20.64], [1.39, 6.625, 16.059], [9.311, 1.312, 18.869], [6.324, 5.12, 18.298], [8.283, 1.256, 16.049], [9.959, 6.083, 13.6], [6.166, 3.173, 22.033], [9.94, 10.172, 20.648], [6.12, 3.576, 14.226], [0.692, 8.558, 18.954], [5.808, 3.042, 18.569], [5.019, 1.425, 22.456], [7.412, 6.681, 20.455], [6.165, 10.172, 22.036], [6.099, 7.956, 18.265], [1.744, 5.046, 13.263], [10.016, 3.27, 18.33], [0.916, 6.673, 22.029], [2.559, 3.354, 18.066], [0.451, 10.506, 18.646], [2.696, 4.076, 16.281], [3.578, 8.423, 20.924], [6.161, 6.674, 22.036], [8.792, 4.779, 18.88], [9.881, 6.702, 17.524], [8.825, 8.424, 20.938], [5.955, 2.865, 16.524], [7.411, 10.174, 20.451], [7.949, 6.564, 18.153], [4.695, 6.675, 20.636], [10.273, 4.926, 22.458], [3.776, 4.822, 18.851], [2.214, 8.426, 22.402], [6.61, 1.276, 18.544], [9.941, 6.676, 20.643], [1.292, 6.847, 18.302], [6.951, 9.785, 18.386], [4.004, 2.04, 18.649], [3.581, 4.924, 20.921], [0.578, 10.268, 16.748], [10.2, 1.624, 14.414], [2.168, 3.175, 20.438], [8.511, 8.61, 18.769], [2.214, 4.92, 22.396], [4.755, 6.473, 18.066], [3.583, 1.423, 20.922], [8.829, 4.925, 20.936], [10.274, 1.424, 22.456], [9.944, 3.176, 20.644], [0.92, 10.17, 22.028], [1.006, 4.673, 18.519], [8.831, 1.424, 20.933], [2.214, 1.421, 22.392], [9.525, 8.665, 14.923], [2.924, 5.69, 15.156], [2.165, 6.679, 20.443], [10.272, 8.421, 22.46], [7.416, 3.179, 20.45], [6.279, 10.044, 16.468], [1.404, 7.591, 12.574], [6.203, 3.264, 12.299], [3.212, 7.667, 18.422], [6.513, 1.213, 15.937], [8.556, 9.969, 11.818], [5.976, 7.876, 14.811], [7.789, 6.715, 16.154], [2.838, 3.742, 12.647], [8.369, 4.305, 9.401]]}, "run_times": ["melt and quench of 2 cells with the learned potential PET-MAD, 64 runs (154 atoms): 1,842 to 5,367 s each on 4 vCPUs (AMD EPYC, Intel Xeon).", "r²SCAN relaxation, 128 runs (154 atoms): 109 to 813 s each on 16 vCPUs (AMD EPYC, Intel Xeon).", "HSE06 single point, 4 runs (154 atoms): 447 to 645 s each on 16 vCPUs (AMD EPYC)."]}